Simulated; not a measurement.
{"formula": "Rb4SnO3", "space_group": "Cc", "property": "electric field gradients and quadrupole couplings", "method": {"name": "r²SCAN+rVV10", "program": "dft", "known_error": "In our tests on 74 crystals, 83 quadrupole couplings of various elements lay typically 10% from the measured ones, and within 25% four times in five, though small ones can be far off."}, "notes": ["The gradients are for atoms at rest. Vzz is the tensor's principal value of largest size. A coupling is the size of eQVzz/h, for the isotope's tabulated quadrupole moment Q (Stone, IAEA, INDC(NDS)-0833, 2021). A site's number counts its element's sites in the structure's order.", "Spin–orbit coupling is left out, which can move the gradients at and beside Sn. In our tests it moved some heavy elements' by next to nothing, and Bi's in Bi₂Se₃ by over half.", "The remaining notes are on the crystal's structure and ground state.", "The gap in r²SCAN+rVV10 is typically 20 to 30% too narrow, by our tests."], "caution": "Some of these results are doubtful; see the notes after them.", "values": {"sites": {"Rb1": {"Vzz_1e21_V_per_m2": -5.88, "asymmetry": 0.61, "Vzz_axis": "at 82° to its shortest bond (to O)", "isotope": "87Rb", "quadrupole_coupling_size_MHz": 19.0, "highest_NQR_line_MHz": 10.1}, "Rb2": {"Vzz_1e21_V_per_m2": -10.9, "asymmetry": 0.97, "isotope": "87Rb", "quadrupole_coupling_size_MHz": 35.3, "highest_NQR_line_MHz": 20.3}, "Rb3": {"Vzz_1e21_V_per_m2": -12.7, "asymmetry": 0.48, "Vzz_axis": "at 24° to its shortest bond (to O)", "isotope": "87Rb", "quadrupole_coupling_size_MHz": 41.1, "highest_NQR_line_MHz": 21.3}, "Rb4": {"Vzz_1e21_V_per_m2": 5.4, "asymmetry": 0.16, "Vzz_axis": "at 46° to its shortest bond (to O)", "isotope": "87Rb", "quadrupole_coupling_size_MHz": 17.4, "highest_NQR_line_MHz": 8.76}, "Sn": {"Vzz_1e21_V_per_m2": -14.5, "asymmetry": 0.25}, "O1": {"Vzz_1e21_V_per_m2": 5.92, "asymmetry": 0.13, "isotope": "17O", "quadrupole_coupling_size_MHz": 3.67, "highest_NQR_line_MHz": 1.1}, "O2": {"Vzz_1e21_V_per_m2": 5.81, "asymmetry": 0.45, "isotope": "17O", "quadrupole_coupling_size_MHz": 3.6, "highest_NQR_line_MHz": 1.04}, "O3": {"Vzz_1e21_V_per_m2": 6.71, "asymmetry": 0.28, "isotope": "17O", "quadrupole_coupling_size_MHz": 4.15, "highest_NQR_line_MHz": 1.23}}}, "structure": {"cell": {"a": 6.599, "b": 19.239, "c": 6.897, "beta": 114.52}, "sites": [["Rb", "4a", 0, 0.028, 0], ["Rb", "4a", 0.0006, 0.45, 0.0177], ["Rb", "4a", 0.0663, 0.2116, 0.1583], ["Rb", "4a", 0.4487, 0.3411, 0.0874], ["Sn", "4a", 0.0281, 0.3625, 0.5004], ["O", "4a", 0.205, 0.3422, 0.3225], ["O", "4a", 0.252, 0.4259, 0.7238], ["O", "4a", 0.294, 0.0702, 0.8066]], "relaxed_in": "r²SCAN+rVV10", "starting_structure": "a calculated one from the Alexandria database"}, "ground_state": {"method": "r²SCAN+rVV10", "program": "dft", "energy_above_hull_meV_per_atom": 9, "magnetic_order": "none"}, "notes_on_the_results": {"notes": ["Where the asymmetry is near 1, Vzz's sign and axis say little.", "The remaining notes are on the crystal's structure and ground state.", "The crystal's relaxation moved far from the starting structure.", "The crystal lies 9 meV per atom above another structure of this formula, one from the Materials Project in space group Pbca."]}, "run_times": {"this_property": ["r²SCAN+rVV10 single point with electric field gradients (16 atoms, 100 k-points): 13 s on 16 vCPUs (AMD EPYC)."]}}